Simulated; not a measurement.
{"formula": "CuFeCr2O7", "space_group": "P1", "property": "relaxed structure and formation energy", "method": {"name": "r²SCAN+U (U = 2.5 eV on Fe and 1 eV on Cr)", "program": "dft", "known_error": "On oxides and halides with a U in our tests, it missed measured formation enthalpies by 0.03 eV per atom and volumes by 1% on average. Its competing phases and elements may have used any of our builds. Put on one zero, their energies agreed within 0.13 meV per atom in nine of ten, but about one magnetic run in fifty ended in another state."}, "notes": ["The hull is built from a list of measured and predicted phases of these elements, in the same method. Most of those were relaxed by a learned potential and then loosely by DFT, which in a few left the potential's cell as it was.", "The energies of the metals with a U, and of O₂, F₂ and Cl₂, each have a shift that is fitted to measured formation enthalpies.", "A label such as Cr1 counts that element's sites, in the structure's order.", "The formation energy is relative to fcc Cu, Fe's fitted energy, Cr's fitted energy and O₂'s fitted energy.", "Our list of phases has no other structure of this formula, so none was compared.", "r²SCAN binds monovalent Cu in oxides too weakly against divalent Cu and the metal, by about 0.1 eV for each Cu atom in our test against measurement. So it makes Cu₂O unstable against CuO and Cu, though the real one is stable.", "r²SCAN+U can choose the wrong magnetic order, or give one to a crystal that really has none."], "caution": "Some of these results are doubtful; see the notes after them.", "structure": {"cell": {"a": 4.993, "b": 5.234, "c": 5.271, "alpha": 104.91, "beta": 98.45, "gamma": 99.49}, "sites": [["Cu", "1a", 0, 0, 0], ["Fe", "1a", 0.1008, 0.5935, 0.3609], ["Cr", "1a", 0.4999, 0.4486, 0.8901], ["Cr", "1a", 0.7007, -0.0187, 0.4343], ["O", "1a", 0.2481, 0.3395, 0.0473], ["O", "1a", 0.3629, 0.58, 0.6627], ["O", "1a", 0.35, 0.8715, 0.2829], ["O", "1a", 0.6377, 0.186, 0.7621], ["O", "1a", 0.7875, 0.6945, 0.107], ["O", "1a", 0.8808, 0.2235, 0.3152], ["O", "1a", 0.9219, 0.8282, 0.6168]], "relaxed_in": "r²SCAN+U (U = 2.5 eV on Fe and 1 eV on Cr)", "before_relaxation": {"source": "a calculated one from the Open Quantum Materials Database", "space_group": "P1", "cell": {"a": 4.982, "b": 5.21, "c": 5.226, "alpha": 107.37, "beta": 97.1, "gamma": 97.45}, "sites": [["Cu", "1a", 0, 0, 0], ["Fe", "1a", 0.0046, 0.6303, 0.3645], ["Cr", "1a", 0.403, 0.5335, 0.9292], ["Cr", "1a", 0.6131, 0.0464, 0.4388], ["O", "1a", 0.162, 0.3708, 0.0779], ["O", "1a", 0.2538, 0.6427, 0.6808], ["O", "1a", 0.2655, 0.8841, 0.2439], ["O", "1a", 0.5077, 0.2357, 0.7593], ["O", "1a", 0.7297, 0.748, 0.113], ["O", "1a", 0.7588, 0.3069, 0.3291], ["O", "1a", 0.8499, 0.9063, 0.6271]]}}, "values": {"formation_energy_eV_per_atom": -1.595, "energy_above_hull_meV_per_atom": 90, "band_gap_eV": 0.33, "gap_is_direct": false, "least_direct_gap_eV": 0.52, "density_g_per_cm3": 4.33, "volume_Å3_per_atom": 11.7, "magnetic_order": "ferrimagnetic", "kind_of_order_is_decided_in_this_method": true, "net_moment_μB_per_formula_unit": 3.0, "dimensions_of_bonding": 3, "is_polar": true, "nearest_neighbours_Å": {"Cr–O": 1.65, "Fe–O": 1.92, "Cu–O": 1.93}, "neighbours": {"Cu": "6 O (4 at 1.93 to 2.02 and 2 at 2.42 to 2.52 Å)", "Fe": "6 O at 1.92 to 2.14 Å [FeO₆ octahedron, uneven bonds, angles 76 to 102°]", "Cr1": "4 O at 1.65 to 1.78 Å [CrO₄ tetrahedron, angles 104 to 115°]", "Cr2": "5 O (4 at 1.73 to 1.88 and 1 at 2.13 Å) [distorted CrO₅ trigonal bipyramid]", "O1, O6 and O7": "1 Cr at 1.71 to 1.78 Å, 1 Cu at 1.93 to 2.00 Å and 1 Fe at 2.00 to 2.14 Å", "O2": "1 Cr at 1.65 Å and 1 Fe at 1.93 Å (Cr–O–Fe 157°)", "O3": "1 Cr at 1.75 Å, 1 Fe at 1.92 Å (Cr–O–Fe 124°) and 1 Cu at 2.42 Å", "O4": "2 Cr at 1.67 and 1.88 Å (141° apart) and 1 Cu at 2.52 Å", "O5": "2 Cr at 1.78 and 2.13 Å, 1 Cu at 2.02 Å and 1 Fe at 2.13 Å"}, "shortest_distances_of_other_pairs_Å": {"Cu–Cr": 2.93, "Fe–Cr": 3.07, "Cu–Fe": 3.11, "Cr–Cr": 3.34}, "lowest_mixture_of_other_formulas": [{"formula": "CrO2", "space_group": "P4_2/mnm", "share_of_atoms": 0.409, "formation_energy_eV_per_atom": -2.077, "structure_is_from": "the Materials Project"}, {"formula": "CuCrO4", "space_group": "Cmcm", "share_of_atoms": 0.273, "formation_energy_eV_per_atom": -1.363, "structure_is_from": "the Materials Project"}, {"formula": "Fe2O3", "space_group": "R-3c", "share_of_atoms": 0.227, "formation_energy_eV_per_atom": -1.703, "structure_is_from": "the Materials Project"}, {"formula": "CuO", "space_group": "C2/c", "share_of_atoms": 0.091, "formation_energy_eV_per_atom": -0.845, "structure_is_from": "the Materials Project"}], "energy_above_that_mixture_meV_per_atom": 90}, "notes_on_the_results": {"notes": ["DFT reaches this structure both by itself and after a learned potential has taken the relaxation's first steps. No distortion of lower symmetry was looked for, except any that an order of spins or orbitals brings, so the crystal may be unstable against one.", "The crystal's relaxation moved far from the starting structure.", "Through its 6 O, Cu shares edges with 2 Fe and 2 Cr, and corners with 1 Fe and 4 Cr. Through its 6 O, Fe shares edges with 2 Cu and 1 Cr, and corners with 1 Cu and 5 Cr. Through its 4 O, Cr1 shares corners with 3 Cu, 3 Fe and 2 Cr (Cr–O–Cr 117 to 141°). Through its 5 O, Cr2 shares edges with 2 Cu and 1 Fe, and corners with 1 Cu, 2 Fe and 2 Cr (Cr–O–Cr 117 to 141°).", "Occupations of the d shells' natural orbitals, out of 1 for each spin, with U = 1 eV on Cr and 2.5 eV on Fe: Fe, majority 1.00, 0.99 × 3, 0.98 and minority 0.26, 0.23, 0.14, 0.11, 0.08; Cr1, majority 0.91, 0.51, 0.42, 0.40, 0.37 and minority 0.38, 0.36, 0.35, 0.31, 0.26; Cr2, majority 0.95, 0.91, 0.43, 0.39, 0.33 and minority 0.33, 0.31, 0.28, 0.18, 0.15.", "The electrons with a U may settle in several states, and this is the lowest that a search found in this cell.", "The band gap is indirect, from the zone-boundary point k = (0.5, 0, −0.5) to Γ. Both edges of the gap belong to the minority spin. The least direct gap within one spin lies at the zone-boundary point k = (0.5, 0, −0.5). Here k is in the reciprocal axes of the conventional cell.", "The crystal has moments on Cu, which has no U, and in our tests on such compounds the gap in r²SCAN+U was typically a third of HSE06's."]}, "run_times": {"relaxation_and_ground_state": ["The learned potential PET-OMat, first guess at the structure, which DFT may not use (11 atoms): 11 s on 4 vCPUs (Intel Xeon).", "r²SCAN+U single point, 19 runs (11 atoms): from 17 s (48 k-points, spin-polarised, light settings) to 42 s (96 k-points, spin-polarised) on 4 vCPUs (AMD EPYC), summing to 8.5 min.", "r²SCAN+U single point, 101 runs (spin-polarised): from 12 s (22 atoms, 72 k-points, light settings) to 50 s (22 atoms, 192 k-points) on 16 vCPUs (AMD EPYC), summing to 35 min.", "r²SCAN+U search for the lowest filling of the orbitals, 4 runs (11 atoms, 18 k-points, spin-polarised, light settings): 19 to 68 s each on 4 vCPUs (AMD EPYC), summing to 2.5 min.", "r²SCAN+U single point, 5 runs (11 atoms, 96 k-points, spin-polarised): 78 s to 1.9 min each on 4 vCPUs (AMD EPYC), summing to 7.9 min.", "r²SCAN+U single point, 5 runs (11 atoms, spin-polarised, light settings): from 29 s (144 k-points) to 51 s (240 k-points) on 16 vCPUs (AMD EPYC), summing to 3.3 min.", "r²SCAN+U relaxation, 16 runs (spin-polarised): from 29 s (11 atoms, 144 k-points, 6 steps) to 68 s (22 atoms, 80 k-points, 9 steps) on 16 vCPUs (AMD EPYC), summing to 13 min.", "r²SCAN+U single point with band energies, 3 runs (11 atoms, 336 k-points, spin-polarised): from 26 s (bands at 30 k-points) to 53 s (bands at 539 k-points) on 16 vCPUs (AMD EPYC), summing to 1.9 min.", "Together these used 15 vCPU-hours."]}}